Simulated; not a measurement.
{"molecule": "LaH(NHMe)2", "what": "The cross section and rate for the ionisation of hydridobis(methylamido)lanthanum by electrons, with its polarisability, in the gas", "formula": "C2H9LaN2", "ligands": {"NHMe": "methylamido"}, "about": "Each species is calculated as one molecule in vacuum, in its lowest form found. Molecules are chosen to fill series, and some have never been made.", "series": ["The ions of MH(NHMe)2, in the gas", "The ions of LaHX2, in the gas", "The ions of LaH₃₋ₙ(NHMe)ₙ, in the gas"], "method": {"structure": "The lowest form found of the neutral, a singlet, from starts that the learned potential OrbMol-v2 proposed. It was relaxed in ωB97X-D3(BJ), in PySCF.", "cross_section": "The binary-encounter-Bethe (BEB) model of Kim and Rudd (Phys. Rev. A 50, 3954), a formula with no fitted constant, on the binding and kinetic energies of Hartree–Fock orbitals from PySCF 2.15.1. Those are in def2-TZVP. The level with the largest share (73%) of the orbital that ωB97X-D3(BJ)'s ion lacks is moved to ωB97M-V's vertical ionisation energy, as is any that lies above that, and the others keep Hartree–Fock's energies, which are often too deep. The rates depend strongly on those levels, so they're rougher than the peak. It's the total over all the ions that a collision gives, but leaves out excitation followed by autoionisation. Orbitals of like energies are listed together. Atoms beyond Ne have that basis uncontracted, and SBKJC core potentials, after Huo and Kim (Chem. Phys. Lett. 319, 576). Ionisation from those cores is left out.", "on_G₀W₀'s_levels": "The same sum, on ωB97X-D3(BJ)'s orbitals in that basis, with their binding energies from PySCF's G₀W₀ (density-fitted, by analytic continuation), and with no level moved. Each estimates a band of the photoelectron spectrum, without spin–orbit coupling, though beyond about 20 eV a real band often breaks up into satellites. Levels that DFT puts deeper than 40 eV only keep DFT's energies, and are marked so. A level's make-up is Löwdin's, in the free atoms' orbitals.", "dipole_and_polarisability": "ωB97M-V without its VV10 term, in PySCF, with all electrons in x2c-TZVPPall and diffuse functions. The polarisability is the electronic part alone, from the dipole in small static fields."}, "checks_against_measurements": ["On 1 measured peak cross section of a transition metal's compound, BEB on Hartree–Fock's levels is off by 0.30 Å² (2.0%), but that is too few to judge. BEB on G₀W₀'s levels is off by 9.7%.", "The rates, and the cross sections away from the peak, aren't checked.", "On 23 measured first photoelectron bands of transition metals' compounds (mostly closed shells), G₀W₀ is off by a mean of 0.25 eV (2.6%) and at most 0.7 eV, which passes the limit of 5% that was set beforehand. Their deeper levels aren't checked.", "On 16 measured polarisabilities (of hydrides, halides, three metallocenes and OsO4), ωB97M-V is off by a mean of 0.31 Å³ (3.6%), which passes the limit of 6% that was set beforehand, as do its trends. It had no case like this one, so this counts as unchecked."], "vertical_ionisation_energy_eV": {"ωB97M-V": 8.09, "PBE0-D3(BJ)": 7.6, "r²SCAN-D4": 7.31, "B2GP-PLYP-D3(BJ)": 8.05, "CCSD(T)": 8.08}, "Hartree–Fock_orbitals_[binding_eV,kinetic_eV,electrons]": [[8.9, 13.8, 2], [9.0, 38.2, 2, "moved to the ionisation energy"], [9.3, 36.9, 2], [11.7, 40.7, 4], [14.5, 33.6, 4], [15.5, 26.3, 4], [16.3, 33.0, 2], [16.9, 30.7, 2], [23.4, 38.3, 4], [26.7, 29.7, 2], [27.2, 24.6, 4], [30.5, 45.3, 2], [31.2, 40.7, 2], [48.0, 17.0, 2], [305.9, 436.0, 4], [421.7, 601.9, 4]], "BEB_cross_section_Å²": {"10 eV": 0.788, "12 eV": 2.05, "15 eV": 4.08, "20 eV": 7.66, "30 eV": 12.4, "50 eV": 16.3, "70 eV": 17.0, "100 eV": 16.3, "200 eV": 12.8, "500 eV": 7.43, "1000 eV": 4.48}, "its_peak": {"eV": 70, "Å²": 17.0}, "BEB_rate_coefficient_for_Maxwellian_electrons_m³_per_s": {"kT = 2 eV": {"value": 1e-15, "with_the_methods'_highest_and_lowest_ionisation_energies": [1e-15, 1.3e-15]}, "kT = 3 eV": {"value": 6.1e-15, "with_the_methods'_highest_and_lowest_ionisation_energies": [6.1e-15, 7e-15]}, "kT = 5 eV": {"value": 3.1e-14, "with_the_methods'_highest_and_lowest_ionisation_energies": [3.1e-14, 3.4e-14]}, "kT = 10 eV": {"value": 1.3e-13, "with_the_methods'_highest_and_lowest_ionisation_energies": [1.3e-13, 1.4e-13]}}, "on_G₀W₀'s_levels": {"G₀W₀_levels_[binding_eV,kinetic_eV,electrons,make-up]": [[8.1, 39.1, 2, "79% N 2p"], [8.2, 14.2, 2, "67% H 1s"], [8.5, 37.4, 2, "71% N 2p"], [10.6, 41.8, 4, "54% N 2p"], [13.6, 34.1, 4, "40% C 2p, 28% H 1s"], [14.5, 26.7, 4, "56% C 2p, 30% H 1s"], [15.1, 33.9, 2, "37% C 2p, 31% N 2p"], [15.7, 31.4, 2, "34% N 2p, 34% C 2p"], [20.9, 39.6, 4, "36% H 1s, 26% C 2s"], [24.1, 34.9, 2, "53% La 5p"], [24.7, 28.3, 2, "74% La 5p"], [25.2, 24.3, 2, "99% La 5p"], [26.2, 42.5, 2, "40% N 2s"], [26.9, 36.1, 2, "35% La 5p, 33% N 2s"], [43.2, 17.2, 2, "96% La 5s", "DFT's"], [280.0, 435.6, 4, "99% C 1s", "DFT's"], [390.6, 601.4, 4, "100% N 1s", "DFT's"]], "BEB_cross_section_Å²": {"10 eV": 1.21, "12 eV": 2.82, "15 eV": 5.22, "20 eV": 9.28, "30 eV": 14.5, "50 eV": 18.6, "70 eV": 19.2, "100 eV": 18.3, "200 eV": 14.2, "500 eV": 8.17, "1000 eV": 4.91}, "its_peak": {"eV": 68, "Å²": 19.2}, "BEB_rate_coefficient_for_Maxwellian_electrons_m³_per_s": {"kT = 2 eV": 1.4e-15, "kT = 3 eV": 8e-15, "kT = 5 eV": 3.9e-14, "kT = 10 eV": 1.6e-13}, "agreement": "Its first level, at 8.14 eV, is 1% above ωB97M-V's vertical ionisation energy. Its peak is 13% above that on Hartree–Fock's levels, and its rate at kT = 3 eV is 31% above theirs."}, "in_ωB97M-V": {"dipole_moment_D": 2.84, "mean_polarisability_Å³": 14.8}, "atoms_in_ωB97X-D3(BJ)_Å": "La 0.000 0.000 0.000; H -0.959 1.453 1.335; C -1.797 0.878 -2.369; N -0.728 -0.089 -2.160; H -2.764 0.422 -2.656; H -1.560 1.654 -3.123; H -1.996 1.431 -1.423; H -0.526 -0.596 -3.012; C 1.869 -0.972 2.275; N 1.659 -1.300 0.872; H 2.881 -0.581 2.499; H 1.164 -0.167 2.584; H 1.680 -1.815 2.967; H 2.289 -2.034 0.573", "run_times": ["ωB97X-D3(BJ) relaxations of a neutral species, with its vibrations, and its single points in four functionals and with spin–orbit coupling, and its ions at that structure, its Hartree–Fock orbitals and its dipole in small fields, in PySCF (14 atoms): 559 s on 8 vCPUs (AMD EPYC).", "ωB97X-D3(BJ) single points of a neutral and its cation, with the neutral's Hartree–Fock orbitals and G0W0 levels, in PySCF (14 atoms): 59 s on 4 vCPUs (Intel Xeon)."]}